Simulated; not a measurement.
{"formula": "Nb2Ir2GaBi", "space_group": "I-42d", "property": "band gap", "method": {"name": "HSE06, without phonons or spin–orbit coupling, but for the values that name the coupling", "program": "dft", "known_error": "In our tests on nine compounds of Pd, Pt or Ir without moments, none an oxide, fluoride or chloride, HSE06 missed the measured gap by 0.3 eV on average, either way."}, "notes": ["In our tests on eight semiconductors of Ru or Ir, HSE06's gaps were 0.3 eV wider than measured on average, and r²SCAN's were the nearer in six.", "The change that spin–orbit coupling makes to the gap is from HSE06 made self-consistent with it."], "values": {"band_gap_eV": 1.1, "gap_type": "direct", "valence_top_at": "Γ", "conduction_bottom_at": "Γ", "least_direct_gap_eV": 1.1, "band_gap_with_spin_orbit_eV": 1.09, "gap_type_with_spin_orbit": "indirect, but nearly direct", "least_direct_gap_with_spin_orbit_eV": 1.11}, "structure": {"cell": {"a": 6.174, "c": 12.308}, "sites": [["Nb", "8c", 0, 0, 0.2432], ["Ir", "8d", 0.2352, 0.25, 0.125], ["Ga", "4a", 0, 0, 0], ["Bi", "4b", 0, 0, 0.5]], "relaxed_in": "r²SCAN", "starting_structure": "a calculated one from the Open Quantum Materials Database"}, "ground_state": {"method": "r²SCAN", "program": "dft", "energy_above_hull_meV_per_atom": 30, "band_gap_eV": 0.68, "band_gap_with_spin_orbit_eV": 0.68, "magnetic_order": "none"}, "notes_on_the_results": {"notes": ["The coupling changes the ground state's gap by at most a third, and on average narrows its direct gaps by under a third of the least one, so the bands are taken not to be inverted by it."]}, "run_times": {"this_property": ["HSE06 single point with band energies (12 atoms, 75 k-points, bands at 4 k-points): 58 s on 16 vCPUs (Intel Xeon).", "HSE06+SOC single point with band energies (12 atoms, 75 k-points, bands at 1 k-point): 4.2 min on 32 vCPUs (Intel Xeon).", "Together these used 2.5 vCPU-hours."]}}